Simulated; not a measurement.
{"material": "amorphous Si₄O₅N₂", "defect": "H in place of N", "method": "These results are calculated by density functional theory, in the hybrid HSE06 unless a key names another functional. The film is modelled by 6 periodic cells, with no surface, which were chosen from 32 for a low energy, a wide gap and few dangling bonds. First learned NEP potentials quenched them from the melt at about 4 K/ps and a chosen density, with springs against gas molecules, and the learned PET-MAD-S 1.6 annealed those. r²SCAN then aged each by keeping whichever of over 100 local disturbances lowered it, and r²SCAN+rVV10 relaxed it to zero stress. Plain r²SCAN then relaxed its atoms once more. Each site is a random N atom of a cell. The film only relaxes about the defect, and isn't melted or annealed with it, so an impurity that was there during growth may be bonded otherwise. Our plane-wave PAW DFT code relaxed each charge at fixed volume and spin, first in r²SCAN (500 eV) from distorted starts and from the neighbouring charges' structures, and then in HSE06 (450 eV) from the best of those, at the k-point (¼, ¼, ¼), with Γ too for the band edges. Spin–orbit coupling and zero-point motion are left out. Charged cells have Kumagai and Oba's correction, and vertical levels that of Gake et al., both in our own code, with the film's dielectric constants from perturbation theory in r²SCAN, at Γ in one to three of its cells.", "known_error": "In our tests, mostly on vacancies, H and main-group guests in oxides and nitrides, a site's thermodynamic level in HSE06 moved by 0.05 eV in VASP at the same structures (root mean square), by 0.2 in a cell four times as large, and by 0.2 with 60% more starts, which moved a mean of six sites by 0.1. Most hardly moved, and a few by 1 eV or more. Those starts moved HSE06's vertical levels by 0.4 eV, and formation energies in both HSE06 and r²SCAN by 0.2, apart from two sites in Si₃N₄. Where we compared them, HSE06's gaps of such cells lay from about 1.5 eV under measured ones (SiO₂ and AlN) to about 1 over (Nb₂O₅), so whether a level near an edge is in a real film's gap isn't settled.", "check_against_measurements": "We found no measured level of an identified defect in an amorphous nitride. In HSE06, eleven vertical levels in amorphous oxides were 0.9 eV from measured absorption, photoemission and detrapping energies (root mean square), which misses our bar of 0.6, though an absorption also has the attraction that these leave out. The error in a change was 1.2 eV, against 2.1 for predicting none. HSE06's thermodynamic levels in two silicate glasses failed against redox potentials in melts: under 80% of pairs were in order, and changes were worse than predicting none. A melt compensates each charge and these cells don't, and the errors follow the defect's charge, by about 1 eV for each unit.", "warnings": ["Some of these results are doubtful; see the notes after them."], "definitions": "A level is the Fermi level at which two relaxed charges are equal in energy, whatever barrier lies between them. A vertical level keeps the atoms of its first charge, and has no attraction between electron and hole. Each method's edges are its own highest filled and lowest empty levels of the same cell with nothing added. They can be tail states, and they and the film's own traps can lie on the miscoordinated atoms that a fast quench leaves. U is the level at which a charge gains an electron less that at which it loses one. It is given only at sites where every carrier is on or beside the defect, so its mean needn't be the difference of the mean levels. A carrier counts as spread if under about half of it lies in a sphere of 15 atoms' volume. So small a cell can't hold a shallow, hydrogen-like state. A state with no unpaired electron is spin-restricted. Each method has its own state of each charge, which is the lowest that it found, except that one with a spread carrier has to be 0.7 eV lower to count, and one with a carrier trapped elsewhere 0.5 eV. Charges that weren't tried can be lower, as the film itself can trap further carriers. A bond is any contact within 0.45 Å of the covalent radii's sum that no third atom bridges at over 80°. Formation energies have the Fermi level at the method's own valence edge, and exchange atoms with H₂ molecules and N₂ molecules. They leave out what the glass itself gained, where undoing the defect shows a gain. An atom's spin or share is that in its Voronoi cell.", "charges_tried": ["+2", "+1", "0", "−1"], "site": "4 of 6", "place_angstrom": [4.57, 8.75, 9.26], "bonds_of_the_N_that_was_there_in_r2scan": "Si at 1.70, Si at 1.71, Si at 1.74 Å", "the_host_cells_atoms_by_number_of_bonds_in_r2scan": {"N": {"3": 20}, "O": {"2": 50}, "Si": {"4": 40}}, "structure_before_relaxing_made_from_the_r2scan_host": {"lattice_angstrom": [[11.634, 0.081, 0.13], [0.072, 10.887, 0.218], [0.131, 0.229, 11.407]], "positions_angstrom": {"N1": [5.5, 7.4, 11.11], "N2": [5.78, 10.94, 4.86], "N3": [0.69, 7.97, 0.64], "N4": [2.12, 9.98, 9.23], "N5": [9.8, 7.62, 12.07], "N6": [10.91, 5.09, 2.33], "N7": [3.94, 0.5, 9.6], "N8": [9.28, 4.69, 0.34], "N9": [4.95, 4.87, 10.03], "N10": [6.13, 4.45, 7.3], "N11": [11.59, 7.49, 3.46], "N12": [0.51, 0.34, 4.69], "N13": [11.84, 6.14, 11.01], "N14": [1.89, 5.86, 1.93], "N15": [-0.2, 3.01, 0.3], "N16": [7.74, 4.02, 9.64], "N17": [2.92, 6.78, 10.64], "N18": [6.68, 0.52, 10.71], "N19": [10.61, 3.16, 5.19], "O20": [3.92, 6.02, 3.93], "O21": [7.98, 4.08, 4.97], "O22": [8.92, 4.46, 7.3], "O23": [6.73, 4.95, 0.52], "O24": [9.63, 2.28, 8.35], "O25": [8.79, 9.92, 0.2], "O26": [10.57, 6.12, 5.68], "O27": [1.85, 9.17, 4.85], "O28": [2.54, 2.8, 7.56], "O29": [9.46, 2.97, 2.76], "O30": [3.2, 11.35, 3.69], "O31": [6.92, 0.56, 2.13], "O32": [2.06, 4.56, 9.42], "O33": [8.93, 7.74, 4.4], "O34": [6.54, 7.03, 8.44], "O35": [5.43, 2.13, 3.46], "O36": [8.08, 1.61, 4.38], "O37": [3.67, 5.8, 7.96], "O38": [4.35, 5.2, 1.32], "O39": [0.36, 2.37, 2.86], "O40": [11.3, 8.68, 9.73], "O41": [5.16, 6.63, 6.15], "O42": [5.59, 2.44, 9.02], "O43": [0.9, 9.08, 7.18], "O44": [1.57, 0.88, 11.17], "O45": [10.46, 4.46, 9.43], "O46": [3.73, 4.32, 5.83], "O47": [0.88, 5.04, 4.41], "O48": [5.04, 1.81, 0.3], "O49": [1.63, 2.74, 5.1], "O50": [3.3, 9.46, 11.58], "O51": [7.85, 8.63, 2.26], "O52": [4.09, 7.69, 2.33], "O53": [0.49, 4.34, 7.08], "O54": [3.92, 1.74, 5.64], "O55": [10.64, 1.11, 10.55], "O56": [4.25, 10.2, 7.05], "O57": [8.82, 10.91, 9.17], "O58": [4.41, 8.71, 4.84], "O59": [7.68, 6.39, 6.2], "O60": [1.29, 9.88, 2.48], "O61": [11.31, 11.01, 8.44], "O62": [7.36, 8.97, 9.81], "O63": [6.49, 8.84, 6.5], "O64": [10.79, 8.93, 5.56], "O65": [0.68, 2.49, 9.22], "O66": [7.64, 2.49, 0.63], "O67": [10.43, 9.51, 2.14], "O68": [8.31, 6.04, 2.57], "O69": [6.32, 7.25, 3.83], "Si70": [7.95, 4.17, 11.35], "Si71": [6.58, 1.28, 0.72], "Si72": [6.5, 7.27, 6.83], "Si73": [11.42, 4.7, 5.72], "Si74": [4.72, 7.48, 3.86], "Si75": [5.26, 1.36, 10.18], "Si76": [3.51, 6.12, 2.35], "Si77": [9.15, 8.89, 1.35], "Si78": [1.83, 10.48, 3.87], "Si79": [2.94, 2.93, 6.01], "Si80": [4.4, 1.12, 4.25], "Si81": [6.09, 8.05, 9.62], "Si82": [3.78, 10.1, 8.61], "Si83": [0.57, 9.61, 8.66], "Si84": [5.26, 9.67, 5.84], "Si85": [7.92, 10.36, 10.37], "Si86": [3.96, 8.17, 10.79], "Si87": [9.54, 5.86, 1.53], "Si88": [7.63, 4.78, 6.4], "Si89": [11.87, 8.76, 2.27], "Si90": [5.44, 5.73, 11.47], "Si91": [0.53, 9.64, 5.71], "Si92": [7.81, 7.39, 3.3], "Si93": [6.11, 3.98, 9.0], "Si94": [10.92, 4.71, 10.96], "Si95": [0.54, 5.82, 3.02], "Si96": [-0.7, 3.27, 1.98], "Si97": [10.08, 0.9, 9.03], "Si98": [10.47, 7.53, 4.8], "Si99": [3.39, 5.48, 9.53], "Si100": [2.67, 10.72, 10.69], "Si101": [0.36, 1.9, 10.71], "Si102": [11.21, 7.77, 11.09], "Si103": [0.3, 2.05, 4.48], "Si104": [6.72, 1.08, 3.67], "Si105": [1.36, 3.61, 8.29], "Si106": [9.04, 2.97, 4.35], "Si107": [9.17, 3.78, 8.72], "Si108": [1.47, 6.44, 0.34], "Si109": [4.63, 5.24, 6.79], "H110": [4.57, 8.75, 9.26]}}, "gap_in_hse06_ev": 5.61, "gap_in_r2scan_ev": 4.63, "levels": [{"charges": "+2/+1", "above_valence_edge_in_hse06_ev": 2.04, "below_conduction_edge_in_hse06_ev": 3.56, "above_valence_edge_in_r2scan_ev": 1.28, "notes_on_hse06": ["Here the spin changes on the atoms beside the H, and hardly on the H itself."]}, {"charges": "+1/0", "above_valence_edge_in_hse06_ev": 3.06, "below_conduction_edge_in_hse06_ev": 2.54, "above_valence_edge_in_r2scan_ev": 2.52, "notes_on_hse06": ["Here the spin changes on the atoms beside the H, and hardly on the H itself."]}, {"charges": "0/−1", "above_valence_edge_in_hse06_ev": 4.16, "below_conduction_edge_in_hse06_ev": 1.44, "above_valence_edge_in_r2scan_ev": 3.13, "notes_on_hse06": ["Here a carrier lies mainly on the film's atoms beyond the defect's first neighbours at charge −1, in a trap that the film has anyway or that the defect made."]}], "vertical_levels": [{"from_charge": "+2", "to_charge": "+1", "above_valence_edge_in_hse06_ev": 4.55, "below_conduction_edge_in_hse06_ev": 1.05}, {"from_charge": "+1", "to_charge": "+2", "above_valence_edge_in_hse06_ev": 0.11, "below_conduction_edge_in_hse06_ev": 5.5}, {"from_charge": "+1", "to_charge": "0", "above_valence_edge_in_hse06_ev": 4.66, "below_conduction_edge_in_hse06_ev": 0.95}], "u_by_charge_in_hse06_ev": {"+1": 1.02}, "states_in_hse06": [{"charge": "+2", "unpaired_electrons": 0, "lowest_of_the_charges_tried_at_fermi_levels": "below 2.04 eV", "formation_energy_in_hse06_ev": -1.88, "formation_energy_in_r2scan_ev": -0.43, "correction_included_in_hse06_ev": 1.29, "bonds_of_the_added_H": "Si at 1.59, Si at 1.70 Å", "unpaired_electrons_tried_in_either_method": [0], "starts": {"HSE06": 1, "r²SCAN": 7}, "largest_force_ev_per_angstrom": 0.025, "relaxed_positions_of_atoms_that_moved_over_0.15_angstrom": {"N1": [5.33, 7.65, 11.04], "N7": [4.1, 0.44, 9.51], "N14": [1.88, 5.62, 1.94], "N18": [6.86, 0.93, 10.64], "O20": [3.88, 6.18, 3.83], "O23": [6.89, 5.49, 0.23], "O25": [8.57, 9.78, 0.17], "O31": [6.92, 0.7, 2.07], "O34": [6.32, 7.27, 8.45], "O37": [3.74, 6.0, 7.99], "O38": [4.56, 5.28, 1.36], "O42": [5.43, 2.6, 8.99], "O44": [1.67, 0.97, 11.07], "O48": [4.87, 1.75, 0.27], "O50": [3.33, 9.64, 11.53], "O52": [3.62, 7.63, 1.78], "O57": [8.93, 10.76, 9.18], "O59": [7.74, 6.44, 6.36], "O62": [6.84, 9.5, 9.64], "O66": [7.19, 2.94, 0.84], "O69": [6.37, 7.1, 3.84], "Si70": [7.88, 4.39, 11.35], "Si71": [6.46, 1.51, 0.74], "Si74": [4.92, 7.21, 4.46], "Si81": [5.85, 8.29, 9.6], "Si82": [3.74, 10.29, 8.47], "Si85": [7.86, 10.54, 10.35], "Si86": [3.76, 8.1, 11.58], "Si90": [5.47, 5.92, 11.4], "Si108": [1.41, 6.28, 0.4], "H110": [4.51, 8.86, 8.96]}}, {"charge": "+1", "unpaired_electrons": 1, "carriers": "on or beside the defect", "lowest_of_the_charges_tried_at_fermi_levels": "above 2.04 eV and below 3.06 eV", "formation_energy_in_hse06_ev": 0.17, "formation_energy_in_r2scan_ev": 0.85, "correction_included_in_hse06_ev": 0.29, "bonds_of_the_added_H": "Si at 1.46 Å", "atoms_with_most_spin": [{"atom": "Si82", "spin": 0.62, "from_the_added_atom_angstrom": 2.8, "bonds": "O at 1.67, N at 1.76, N at 1.79 Å"}], "unpaired_electrons_tried_in_either_method": [1], "starts": {"HSE06": 1, "r²SCAN": 17}, "largest_force_ev_per_angstrom": 0.039, "relaxed_positions_of_atoms_that_moved_over_0.15_angstrom": {"N7": [3.91, 0.62, 9.46], "N14": [1.86, 5.65, 1.94], "O20": [3.85, 6.25, 3.83], "O25": [8.81, 10.02, 0.33], "O28": [2.63, 2.96, 7.55], "O34": [6.35, 7.19, 8.47], "O50": [3.45, 9.59, 11.41], "O52": [3.63, 7.62, 1.73], "O56": [4.37, 10.13, 7.15], "O62": [7.54, 8.83, 10.06], "Si74": [4.91, 7.25, 4.48], "Si81": [6.1, 8.21, 9.74], "Si82": [3.31, 10.92, 8.15], "Si86": [3.87, 8.04, 11.52], "H110": [5.17, 9.24, 9.29]}}, {"charge": "0", "unpaired_electrons": 0, "carriers": "on or beside the defect", "lowest_of_the_charges_tried_at_fermi_levels": "above 3.06 eV and below 4.16 eV", "formation_energy_in_hse06_ev": 3.23, "formation_energy_in_r2scan_ev": 3.37, "bonds_of_the_added_H": "Si at 1.48 Å", "shortest_new_or_shortened_unbridged_contacts_between_the_films_cations": ["Si82–Si86 at 2.38 Å"], "other_minima": [{"uncorrected_energy_over_this_in_hse06_ev": 0.13, "unpaired_electrons": 0, "carriers": "some trapped elsewhere in the film"}], "unpaired_electrons_tried_in_either_method": [0, 2], "starts": {"HSE06": 2, "r²SCAN": 25}, "largest_force_ev_per_angstrom": 0.042, "relaxed_positions_of_atoms_that_moved_over_0.15_angstrom": {"N1": [5.31, 7.61, 10.73], "N4": [1.99, 10.17, 9.2], "N7": [4.0, 0.35, 9.59], "N17": [2.84, 6.8, 10.51], "O23": [6.76, 5.38, 0.26], "O24": [9.5, 2.24, 8.43], "O25": [8.9, 10.15, 0.47], "O34": [6.72, 7.22, 8.43], "O38": [4.4, 5.4, 1.17], "O48": [4.91, 1.72, 0.29], "O50": [3.17, 9.45, 11.47], "O56": [4.28, 9.95, 7.16], "O57": [8.81, 10.81, 9.31], "O61": [11.18, 10.99, 8.35], "O62": [7.72, 8.79, 10.4], "O66": [7.31, 2.77, 0.74], "O67": [10.5, 9.5, 2.29], "Si70": [7.85, 4.35, 11.34], "Si71": [6.47, 1.38, 0.77], "Si77": [9.21, 8.96, 1.48], "Si81": [6.42, 8.27, 9.63], "Si82": [3.69, 9.91, 8.68], "Si85": [8.03, 10.37, 10.63], "Si86": [3.76, 8.29, 10.42], "Si90": [5.39, 5.96, 11.26], "H110": [5.91, 9.5, 8.99]}}, {"charge": "−1", "unpaired_electrons": 1, "carriers": "some trapped elsewhere in the film", "lowest_of_the_charges_tried_at_fermi_levels": "above 4.16 eV", "formation_energy_in_hse06_ev": 7.39, "formation_energy_in_r2scan_ev": 6.5, "correction_included_in_hse06_ev": 0.51, "bonds_of_the_added_H": "Si at 1.46 Å", "shortest_new_or_shortened_unbridged_contacts_between_the_films_cations": ["Si76–Si86 at 2.30 Å"], "atoms_with_most_spin": [{"atom": "Si82", "spin": 0.62, "from_the_added_atom_angstrom": 2.5, "bonds": "O at 1.66, N at 1.76, N at 1.81 Å"}], "trapped_pairs": [{"what": "a pair of electrons", "mainly_on": [{"atom": "N17", "share": 0.36, "from_the_added_atom_angstrom": 3.1, "bonds": "Si at 1.64, Si at 1.65 Å"}, {"atom": "Si86", "share": 0.12, "from_the_added_atom_angstrom": 3.3, "bonds": "O at 1.64, O at 1.67, N at 1.75, Si at 2.30 Å"}, {"atom": "Si76", "share": 0.1, "from_the_added_atom_angstrom": 5.0, "bonds": "O at 1.63, O at 1.64, N at 1.70, Si at 2.30 Å"}]}], "unpaired_electrons_tried_in_either_method": [1], "starts": {"HSE06": 1, "r²SCAN": 20}, "largest_force_ev_per_angstrom": 0.04, "relaxed_positions_of_atoms_that_moved_over_0.15_angstrom": {"N1": [5.39, 7.66, 11.25], "N14": [1.85, 5.71, 1.88], "N17": [2.96, 6.5, 10.7], "N18": [6.76, 0.83, 10.72], "O20": [3.86, 6.65, 3.59], "O23": [6.77, 5.37, 0.25], "O25": [8.58, 9.78, 0.17], "O32": [2.04, 4.4, 9.41], "O34": [6.3, 7.19, 8.59], "O37": [3.58, 5.66, 7.93], "O38": [4.5, 5.22, 1.39], "O48": [4.89, 1.81, 0.35], "O50": [3.44, 9.69, 11.82], "O51": [7.95, 8.64, 2.37], "O52": [4.91, 8.74, 2.33], "O56": [4.43, 10.2, 7.23], "O58": [4.5, 8.83, 4.96], "O59": [7.7, 6.43, 6.46], "O62": [6.77, 9.4, 9.72], "O66": [7.32, 2.84, 0.81], "Si70": [7.85, 4.36, 11.33], "Si71": [6.47, 1.48, 0.79], "Si72": [6.46, 7.32, 6.97], "Si74": [4.91, 7.89, 3.72], "Si76": [3.44, 6.26, 2.05], "Si81": [5.67, 8.25, 9.68], "Si82": [3.35, 10.84, 8.32], "Si84": [5.37, 9.76, 5.96], "Si85": [7.76, 10.46, 10.38], "Si86": [4.27, 8.4, 12.38], "Si90": [5.33, 5.91, 11.39], "Si108": [1.51, 6.32, 0.26], "H110": [4.41, 8.71, 9.11]}}], "notes_on_the_results": {"warnings": ["HSE06 often shares a hole between two O in silica, as at five of our six sites of Al there, where spin resonance finds it on one.", "In Si₃N₄, in both HSE06 and r²SCAN, a longer search lowered a few sites of defects in place of N by 2 eV or more, as the network rebonded about them, so these formation energies are the least settled."]}}